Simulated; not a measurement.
{"formula": "Sc2MnNiGa4", "space_group": "Amm2", "property": "plasma frequency and Fermi velocity", "method": {"name": "r²SCAN", "program": "The DFT code and BoltzTraP2 26.3.1", "known_error": "In our tests on 28 metals, its plasma frequencies missed the measured ones by 13% in the median and were mostly too high, most of all in the magnets Fe and FeSn, at 1.7 and 2.6 times the measured."}, "notes": ["BoltzTraP2 interpolated the bands from 380 irreducible k-points. The sums over the Fermi surface are at 300 K, without spin–orbit coupling. The plasma frequency is Drude's, unscreened. All electrons are taken to have one mean free path λ, which isn't calculated. Correlations that make electrons heavier are left out.", "These are the figures of the magnetic order that is given, and can change much with that order.", "The remaining notes are on the crystal's structure and ground state.", "r²SCAN can give a metal moments that are too large, or that the real one lacks, and can choose the wrong order."], "values": {"plasma_frequency_eV": 2.7, "rms_fermi_velocity_1e5_m_per_s": 3.86, "resistivity_times_mean_free_path_1e-16_ohm_m2": 28.5, "lowest_plasma_frequency_eV": 1.47, "highest_plasma_frequency_eV": 3.14, "resistivity_times_mean_free_path_along_best_axis_1e-16_ohm_m2": 21.4, "resistivity_times_mean_free_path_along_worst_axis_1e-16_ohm_m2": 65.8}, "structure": {"cell": {"a": 6.333, "b": 4.132, "c": 9.834}, "sites": [["Sc", "2a", 0, 0, 0], ["Sc", "2b", 0.5, 0, 0.1559], ["Mn", "2a", 0, 0, 0.284], ["Ni", "2b", 0.5, 0, 0.8745], ["Ga", "4c", 0.2071, 0, 0.7085], ["Ga", "4c", 0.306, 0, 0.448]], "relaxed_in": "r²SCAN", "starting_structure": "a calculated one from the Open Quantum Materials Database"}, "ground_state": {"method": "r²SCAN", "program": "dft", "energy_above_hull_meV_per_atom": 58, "magnetic_order": "antiferromagnetic"}, "notes_on_the_results": {"notes": ["The plasma frequency is 3.14 eV along c, 3.12 along b and 1.47 along a, with a root mean square of 2.70. On their own k-mesh, these sums have 0.30 states per eV and atom at the Fermi level.", "The resistivity times λ is 21.4 × 10⁻¹⁶ Ω m² along b, 23.1 along c and 65.8 along a, with a harmonic mean of 28.5."]}, "run_times": {"this_property": ["r²SCAN single point with band energies, 5 runs (16 atoms, 384 k-points, spin-polarised): from 30 s (bands at 60 k-points) to 5.0 min (bands at 380 k-points) on 16 vCPUs, summing to 12 min.", "BoltzTraP2, band interpolation and Boltzmann transport, 3 runs (16 atoms, 16 bands): from 5 s (60 irreducible k-points) to 7 s (380 irreducible k-points) on 4 vCPUs (AMD EPYC), summing to 18 s.", "Together these used 3.3 vCPU-hours."]}}